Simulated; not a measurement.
{"step": "ScBr3* + SiCl3* → ScBr2* + SiBrCl3*", "face": "ScSi(010)", "about": "Part of a network of reactions for the thermal atomic layer deposition of ScSi on itself. The slab was cut from the crystal at rev-vdW-DF2's lattice (a = 3.975, b = 9.870, c = 3.658 Å), and is 7.6 Å thick, with its lowest 50% of atoms held and Sc and Si outermost. In rev-vdW-DF2 it had the lowest surface energy of 26 endings of 9 low-index faces that aren't polar, each in its smallest cell, at chemical potentials midway between those of the film's equilibria with its two neighbouring solids. In rev-vdW-DF2's tests of this slab with Cl, CO and an adatom, a finer k-mesh than the energies' moved an energy of adsorption by up to 0.01 eV (0.6%), a wider cell (where the site was the same) by 0.007 eV (0.3%), and more held layers by 0.02 eV (1.1%), where the percentages are of those energies' mean size. Its low work function can bring the program's warning of density in the vacuum, but 7.5 Å more vacuum moved the energies of HN(CH₃)₂, CH₃ and Br by at most 0.001 eV (0.1% of their binding).", "method": "Plane-wave PAW DFT in our DFT code. rev-vdW-DF2 made the structures and vibrations, from starts that learned potentials proposed, and r²SCAN+rVV10, optB88-vdW and RPBE are single points on those structures. optB88-vdW is close kin to rev-vdW-DF2, so their agreement shows little, and RPBE has no dispersion, so it binds large fragments too weakly. A star marks what is adsorbed. Each fragment is alone in its cell on a clean face, where a film that grows is crowded and rough. Energies are electronic, with no zero-point energy unless they say so. The slab is Sc32Si32, with its lowest 32 atoms held, in a cell of 1.16 nm² by 22.5 Å, with a dipole correction. Its k-mesh is 2×2 shifted for structures and 3×3 for energies, which are extrapolated from a Gaussian smearing of 0.2 eV. Each energy had a search for lower electronic states. rev-vdW-DF2's also tested for a magnet, and the other methods have spin only where it found one. Reactants and products are each at their lowest found, and apart, from runs that aren't among those timed here. For a metal complex that any cycle doses, a whole silane, H2, O2, O3 and N2O, that is only among the forms in which it lands from the gas.", "search": "The learned potential PET-MAD began 36 scans and 80 guesses with the bonds half made, and refined the lowest.", "known_errors": ["Against 9 binding energies of H, O and small molecules on Ru, Rh and Ir, derived from measurements, the mean absolute error was 0.33 eV (29% of the mean size) in rev-vdW-DF2, 0.49 (43%) in r²SCAN+rVV10, 0.33 (29%) in optB88-vdW and 0.29 (25%) in RPBE. In rev-vdW-DF2, all of them were too strong. RPBE's error is mostly that of NH₃ and two alkanes, which it binds too weakly or not at all. In rev-vdW-DF2, 7 differences between them of over 0.2 eV (0.61 on average) were 25% off, and 100% had the right sign. So rev-vdW-DF2 missed our pass mark (0.2 eV and 25%, with differences under 50% off and 85% right in sign). Trends between faces are barely tested. No measured case had a halogen, a precursor or a large ligand, or was on Mo or a compound.", "In all 26 whole reactions that were checked against tabulated enthalpies (of metal halides, carbonyls and RuO₄), all four methods put the way from the gaseous precursor to the film too far uphill, by a mean 1.6 to 1.9 eV a molecule (47% to 57% of the mean size). Their spread doesn't show this error, and how it's shared among the steps is unknown.", "A random 162 steps were searched again on PET-MAD alone, about three times as hard and from another seed. In rev-vdW-DF2 its top was over 0.1 eV lower (about 14% of a typical barrier) in 24, and that much higher in 11. Only 10 of the lower ones were converged saddles that lead to the products, and those were at most 0.5 eV lower.", "As a test of the program alone, VASP made r²SCAN+rVV10 single points on the same structures for 1099 steps of smaller fragments without spin. Its barriers differed from our DFT code's by a mean 0.004 eV (0.6% of their mean size), and by at most 0.03."], "outcome": "Its barrier is unknown, which doesn't show that the step is slow. The search with the potential found no path from these reactants to these products.", "notes": ["SiBrCl3* has no energy, as it relaxed to SiCl* + Br* + 2 Cl*."], "run_times": ["a search for a fragment's poses with the learned potential PET-MAD (68 atoms): 684 s on 16 vCPUs (Intel Xeon).", "a search for a step's saddles with the learned potential PET-MAD (72 atoms): 1,331 s on 16 vCPUs (Intel Xeon)."]}